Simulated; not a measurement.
{"formula": "NpO3", "space_group": "I4/mcm", "property": "refractive index and optical absorption", "method": {"name": "r²SCAN by independent particles, moved to HSE06's gap, without excitons, local fields, phonons or spin–orbit coupling", "program": "dft", "known_error": "We have no test on magnets, and in our tests on 54 other crystals with direct gaps over 1.2 eV, it missed the refractive index measured below the gap by 3% on average."}, "notes": ["Spin–orbit coupling, which is left out, splits a partly filled f shell, and may change the gap and this spectrum markedly.", "The onsets share the error of HSE06's gap. We have no test on such magnets, and in our tests on four magnetic dioxides of actinides HSE06 missed the measured gap by 0.3 eV on average.", "Coordinates of k are in the reciprocal axes of the conventional cell.", "The remaining notes are on the crystal's structure and ground state.", "A partly filled 5f shell has several states in r²SCAN, and a calculation can end in one that is up to 0.1 eV per atom above the lowest, with another gap and another ranking of the magnetic orders.", "The ground state's moments on neptunium are the spins alone, without the orbital moments that spin–orbit coupling brings. The real moments on neptunium, and their order, may be quite different, or they may vanish.", "r²SCAN puts the filled 5f levels of neptunium too high and the empty ones too low, so the real gap may be much wider than r²SCAN's, as it was by 1.5 to 2 eV in our tests of three dioxides.", "With spin–orbit coupling a gap in r²SCAN is usually too narrow, so it needn't be nearer the real one than the gap without.", "r²SCAN can choose the wrong magnetic order, or give one to a crystal that really has none."], "caution": "Some of these results are doubtful; see the notes after them.", "structure": {"cell": {"a": 5.9, "c": 8.241}, "sites": [["Np", "4d", 0, 0.5, 0], ["O", "4b", 0, 0.5, 0.25], ["O", "8h", 0.2236, 0.7236, 0]], "relaxed_in": "r²SCAN", "starting_structure": "a guess, made by putting other elements into another crystal's structure, and relaxing or resizing it with learned potentials"}, "values": {"refractive_index_at_long_wavelengths": 2.07, "electronic_permittivity": 4.27, "refractive_index_at_589_nm": 2.14, "refractive_index_at_589_nm_by_polarisation": {"across c": 2.05, "along c": 2.31}, "birefringence_at_long_wavelengths": 0.221, "birefringence_at_589_nm": 0.264, "abbe_number": 20, "onset_of_direct_absorption_at_1_per_μm_eV": 4.34, "onset_above_band_gap_eV": 0.98, "onset_of_direct_absorption_at_10_per_μm_eV": 4.42, "direct_absorption_at_589_nm_per_μm": 0, "efficiency_of_an_ideal_solar_cell_0.5_μm_thick_by_direct_absorption_percent": 0.0}, "ground_state": {"method": "r²SCAN", "program": "dft", "energy_above_hull_meV_per_atom": 0, "magnetic_order": "antiferromagnetic"}, "notes_on_the_results": {"notes": ["Every transition is moved up by 1.90 eV, which makes the least direct gap 3.41 eV, as in HSE06. The band gap in HSE06 is 3.36 eV, and without phonons nothing is absorbed between the two.", "The transition across r²SCAN's least direct gap, at the zone-boundary point k = (0.5, 0.5, 0), is forbidden or nearly so: its Kane energy 2|p|²/m is under 0.01 eV. No transition at that point up to 3.0 eV higher has a mean Kane energy of 1 eV.", "Direct absorption that is under 1 per μm, but can still matter in a thick piece, begins at the least direct gap of 3.41 eV.", "Some polarisation reaches 1 per μm at 4.32 eV, and at 4.41 eV all of them do, a spread of 0.09 eV. By axis, it is first reached at 4.41 eV across c and 4.32 eV along c.", "Up to 10 eV, the mean ε₂, smoothed by 0.1 eV, has peaks of 5.6 at 5.3 eV, 4.2 at 6.3 eV, 4.5 at 7.2 eV and 4.3 at 8.4 eV.", "The shift exceeds the gap that it corrects, so the strength of the absorption near the edge is uncertain. Where that absorption is strong, the index is uncertain too, even at long wavelengths. In a magnet one shift for all transitions is crude, and those within an ion's own shell, which colour many such crystals, are missing. With Np, spin–orbit coupling could lower the edge by anything from almost nothing to about 1.2 eV, and no value from this spectrum is corrected for that. If p, d or f levels of Np form a band edge, spin–orbit coupling mixes them, which can brighten a weak or forbidden transition, though not one that parity forbids, and can shrink the spread between polarisations. r²SCAN misplaces the f levels of Np, so the transitions from or to them are unreliable."]}, "run_times": {"this_property": ["HSE06 single point with band energies, 2 runs (8 atoms, 75 k-points, spin-polarised): 74 s (bands at 3 k-points) and 2.1 min (bands at 4 k-points) on 16 vCPUs.", "PBEsol+U single point, 2 runs (8 atoms, 16 k-points, spin-polarised): 8 to 9 s each on 4 vCPUs (Intel Xeon).", "PBEsol+U search for the lowest filling of the orbitals (8 atoms, 16 k-points, spin-polarised, light settings): 15 s on 4 vCPUs (Intel Xeon).", "r²SCAN single point with independent-particle optics, 2 runs (8 atoms, 7×7×7 k-mesh, spin-polarised): 77 s (1 k-point for the optics, 37 empty bands) and 7.6 min (54 empty bands, k·p interpolation between the k-points) on 4 vCPUs (Intel Xeon).", "Together these used 91 vCPU-minutes."]}}